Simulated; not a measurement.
{"material": "amorphous SiO₂/largely crystalline HfO₂ with an oxide layer of 75% Al and 25% Ge", "family": "dipole layers between amorphous silica and largely crystalline hafnia", "design": {"dopant": "Ge", "codopant": "Al", "share": 75}, "added_cations_1e14_per_cm2": {"Al": 5.44, "Ge": 1.81}, "method": "Learned potentials made this structure. NEP89 quenched the two films, and PET-MAD relaxed them, and then, with every mass set to 25 u, melted the middle of the stack at 5000 K, held it at 3200 K for 4.5 ps, cooled it to 1400 K in 9 ps and then to 100 K, and relaxed it. r²SCAN at 500 eV (PAW, Γ point, dipole correction) then relaxed it for up to 12 steps, towards 0.12 eV/Å. Atoms tagged 0 stayed where the potentials put them, and those tagged 2 moved as one body. The undoped stacks' and crystalline oxides' values were calculated beforehand in the DFT code, with the same PAW files. A threshold shift is the vacuum step of a blank, which is the same stack with a layer of HfO₂, less this stack's.", "check_against_measurements": "This method missed its check: for six elements, differences between mean shifts were 0.32 V off, where 0.25 was allowed and predicting no change gives 0.44. That supports a large change's direction, and not its size. The other quantities are unchecked. Measured with Al alone, in other stacks: +40 mV for each 10¹⁴/cm² (Suarez-Segovia et al., IEEE Electron Device Letters), and +0.12 V for 0.56 nm of its oxide (Zheng et al., IEEE Transactions on Electron Devices, 2022). No measured shift was compared for Ge.", "limits": "There is no silicon channel, gate metal or fixed charge, and the layer was put at the interface by hand. The potentials have no explicit long-range electrostatics. PET-MAD's energies favour large dipoles more than r²SCAN's do, so it probably exaggerates differences between layers. The slab's free faces can set its gap. The melt's height is fixed by an assumed volume for each oxide, which the added thickness mostly repeats.", "note": "This is one small glass. Its step scatters from glass to glass by 0.6 to 1.2 V, depending on the layer, so only the mean of many is a prediction. A state's shares are as the DFT code divides it among the atoms, and another division would give other shares.", "zero_of_the_shifts": "The blank only adds HfO₂ to HfO₂, which should shift nothing, yet its vacuum step lies 0.26 ± 0.05 V from that of the stack with no layer, for an unknown cause. So the zero of these shifts is unsure by about that much, and those from the blank were mostly more negative than the measured ones.", "threshold_shift_of_all_cells_V": {"mean": 0.224, "standard_error": 0.083, "cells": 125, "mean_from_the_stack_with_no_layer": 0.476}, "r2SCAN": {"vacuum_step_hafnia_less_silica_eV": -0.507, "slab_gap_eV": 4.0, "highest_filled_state_shares": {"O": 0.94, "Si": 0.0, "Hf": 0.06, "Al": 0.01, "Ge": 0.0}, "lowest_empty_state_shares": {"O": 0.52, "Si": 0.04, "Hf": 0.33, "Al": 0.03, "Ge": 0.07}, "threshold_shift_V": -1.101, "largest_force_left_eV_per_angstrom": 0.114, "dopants": {"Al": {"effective_coordination_number": 4.1, "oxygen_bond_angstrom": 1.791, "share_of_its_oxygens_on_Si": 0.2, "share_of_its_oxygens_on_Hf": 0.75}, "Ge": {"effective_coordination_number": 3.98, "oxygen_bond_angstrom": 1.762, "share_of_its_oxygens_on_Si": 0.57, "share_of_its_oxygens_on_Hf": 0.14}}, "Si_O_Si_bridges": 44, "oxygens_on_one_Si": 8, "O_O_bonds": 0}, "structure_from_the_learned_potentials": {"cell_angstrom": [10.5, 10.5, 29.0], "elements": "O O O Si O Si O Si O O O Si Si O Si O Si O O Si O O O Si Si O O O Si Si O Si O Si O Si O Si O Si O O Si O Si O O O O Si O O O O O O O O O O Si O Si O Si O O O O O Si O Hf Hf O Hf O O O O O O Hf O Hf Hf O Hf O Hf O O O O O Hf Hf Hf O O Hf O Hf O O O O Hf Hf O O O Hf O O O Hf O O Hf O O O Hf O O O O O O Hf O Hf O O O Hf O O Hf O O Hf O O O Al O Al O O Ge O O Al Ge Al O O O O Al O Al O", "tags": "111010011010001111101001000000111001010101100100101101010011110010001110222112122122121111221112111212121121212122121122212221212111212212121221111111111111111111111", "positions_angstrom": [[2.949, 5.687, 10.223], [5.286, 1.639, 12.816], [4.651, 0.515, 10.159], [3.048, 6.274, 8.707], [5.921, 6.098, 10.261], [3.704, 4.766, 6.241], [3.866, 1.414, 7.752], [4.862, 0.424, 11.786], [0.659, 9.581, 12.403], [5.513, 8.206, 5.627], [6.637, 4.534, 12.335], [8.765, 9.824, 6.559], [5.03, 0.634, 8.568], [2.208, 0.648, 5.803], [2.176, 9.402, 11.852], [6.168, 10.014, 12.079], [5.68, 7.323, 9.253], [8.496, 8.626, 11.902], [8.33, 1.669, 10.121], [8.962, 6.721, 6.75], [4.374, 8.435, 14.588], [8.94, 5.704, 8.03], [10.147, 10.12, 5.715], [2.82, 7.913, 14.205], [7.987, 1.631, 8.546], [7.657, 6.452, 5.78], [0.04, 3.918, 9.187], [5.44, 9.821, 7.677], [5.764, 9.775, 6.07], [8.961, 4.293, 8.827], [3.395, 10.398, 12.318], [6.882, 8.637, 11.653], [1.368, 1.548, 9.088], [3.611, 1.467, 6.151], [2.461, 5.691, 5.638], [5.82, 7.555, 14.251], [8.666, 0.412, 7.749], [9.54, 1.12, 11.0], [1.766, 6.825, 7.885], [1.083, 10.45, 9.292], [6.324, 6.992, 7.824], [7.87, 4.384, 10.045], [3.578, 4.356, 10.949], [6.371, 1.542, 8.619], [6.106, 6.777, 6.218], [9.522, 9.223, 14.306], [8.414, 3.063, 7.897], [5.112, 5.533, 5.815], [2.093, 9.563, 10.234], [1.471, 6.856, 6.276], [6.459, 8.486, 10.08], [10.167, 10.413, 10.083], [4.819, 0.511, 5.475], [3.824, 4.58, 12.563], [8.879, 8.308, 7.155], [5.032, 3.796, 10.386], [3.632, 4.993, 7.862], [3.628, 3.132, 5.829], [2.61, 8.0, 12.597], [0.115, 2.297, 11.257], [9.55, 9.56, 12.755], [6.182, 7.579, 12.665], [1.202, 9.896, 6.221], [1.726, 8.403, 5.742], [6.416, 4.643, 10.723], [1.096, 9.805, 7.826], [4.09, 7.516, 8.905], [7.354, 10.024, 5.742], [9.049, 0.569, 12.418], [2.401, 3.296, 10.649], [0.997, 2.844, 10.008], [10.402, 6.494, 6.009], [3.983, 9.389, 23.091], [9.239, 9.384, 23.103], [5.129, 0.636, 23.525], [2.904, 9.497, 19.313], [4.056, 4.159, 19.45], [0.203, 2.384, 21.707], [2.81, 1.221, 15.101], [5.455, 5.888, 21.706], [5.125, 4.139, 23.52], [4.17, 7.93, 19.49], [3.979, 5.886, 23.091], [7.985, 2.384, 21.52], [5.406, 0.651, 18.029], [1.32, 0.636, 21.989], [9.376, 2.28, 17.587], [0.377, 7.526, 18.269], [7.561, 7.517, 17.765], [8.115, 5.807, 19.15], [0.206, 9.386, 21.708], [7.98, 5.888, 21.52], [1.568, 0.686, 19.858], [6.706, 4.083, 19.834], [9.916, 5.774, 18.003], [1.315, 7.635, 21.985], [0.171, 3.946, 18.162], [2.969, 2.436, 19.469], [6.04, 9.324, 18.312], [2.689, 0.641, 23.464], [0.257, 0.638, 18.247], [10.382, 7.631, 23.518], [3.263, 6.1, 19.434], [5.125, 7.637, 23.522], [6.826, 7.481, 19.972], [6.768, 0.679, 19.826], [7.943, 0.637, 23.482], [5.524, 4.152, 17.884], [3.98, 2.386, 23.093], [10.001, 8.146, 16.486], [2.728, 5.883, 21.502], [9.419, 7.952, 19.497], [1.316, 4.134, 21.986], [2.734, 9.397, 21.503], [7.297, 4.932, 17.576], [5.46, 9.389, 21.712], [7.982, 2.374, 19.354], [1.243, 4.207, 16.266], [2.686, 4.138, 23.459], [9.237, 2.382, 23.103], [0.2, 5.883, 21.703], [1.233, 9.4, 18.006], [7.94, 7.637, 23.477], [6.571, 4.137, 22.002], [10.382, 4.133, 23.521], [4.117, 2.33, 17.663], [2.733, 2.384, 21.502], [1.494, 4.074, 19.712], [2.686, 7.638, 23.454], [1.563, 2.232, 17.879], [7.91, 9.339, 19.318], [9.248, 3.978, 19.579], [9.234, 5.882, 23.102], [8.22, 10.102, 17.142], [7.939, 4.136, 23.476], [7.989, 9.394, 21.521], [2.732, 2.747, 16.244], [10.386, 0.633, 23.523], [1.698, 7.628, 19.88], [6.575, 0.638, 22.006], [3.684, 9.988, 17.362], [5.459, 2.386, 21.713], [6.57, 7.637, 22.003], [4.962, 6.115, 18.147], [9.254, 0.518, 19.5], [5.536, 3.324, 14.748], [0.306, 9.397, 15.492], [10.46, 0.508, 16.133], [5.762, 7.626, 18.542], [2.119, 6.339, 17.748], [5.3, 0.523, 15.632], [5.33, 4.566, 13.514], [2.39, 6.531, 14.819], [6.971, 8.142, 15.156], [8.728, 1.098, 16.256], [6.053, 1.642, 14.465], [8.18, 8.419, 16.378], [3.828, 4.474, 16.375], [4.1, 0.685, 19.618], [2.06, 9.139, 15.045], [7.736, 1.545, 14.901], [3.62, 10.236, 15.603], [6.657, 2.27, 17.782], [2.443, 5.547, 16.217], [5.391, 6.01, 14.505]]}, "structure_after_r2SCAN": {"cell_angstrom": [10.5, 10.5, 29.0], "elements": "O O O Si O Si O Si O O O Si Si O Si O Si O O Si O O O Si Si O O O Si Si O Si O Si O Si O Si O Si O O Si O Si O O O O Si O O O O O O O O O O Si O Si O Si O O O O O Si O Hf Hf O Hf O O O O O O Hf O Hf Hf O Hf O Hf O O O O O Hf Hf Hf O O Hf O Hf O O O O Hf Hf O O O Hf O O O Hf O O Hf O O O Hf O O O O O O Hf O Hf O O O Hf O O Hf O O Hf O O O Al O Al O O Ge O O Al Ge Al O O O O Al O Al O", "tags": "111010011010001111101001000000111001010101100100101101010011110010001110222112122122121111221112111212121121212122121122212221212111212212121221111111111111111111111", "positions_angstrom": [[2.929, 5.677, 10.208], [4.995, 1.636, 12.724], [4.562, 0.491, 10.121], [3.048, 6.274, 8.707], [5.967, 6.099, 10.233], [3.704, 4.766, 6.241], [3.866, 1.414, 7.752], [4.702, 0.364, 11.741], [0.533, 9.456, 12.27], [5.513, 8.206, 5.627], [6.577, 4.479, 12.323], [8.765, 9.824, 6.559], [5.03, 0.634, 8.568], [2.208, 0.648, 5.803], [2.053, 9.268, 11.758], [6.048, 10.028, 12.082], [5.67, 7.32, 9.241], [8.337, 8.591, 11.798], [8.318, 1.69, 10.118], [8.962, 6.721, 6.75], [4.063, 8.234, 14.436], [8.94, 5.704, 8.03], [10.147, 10.12, 5.715], [2.527, 7.688, 14.023], [7.987, 1.631, 8.546], [7.657, 6.452, 5.78], [0.04, 3.918, 9.187], [5.44, 9.821, 7.677], [5.764, 9.775, 6.07], [8.961, 4.293, 8.827], [3.287, 10.222, 12.27], [6.727, 8.642, 11.612], [1.352, 1.546, 9.077], [3.611, 1.467, 6.151], [2.461, 5.691, 5.638], [5.555, 7.492, 14.084], [8.666, 0.412, 7.749], [9.517, 1.111, 10.99], [1.766, 6.825, 7.885], [1.051, 10.456, 9.273], [6.324, 6.992, 7.824], [7.872, 4.374, 10.049], [3.559, 4.34, 10.912], [6.371, 1.542, 8.619], [6.106, 6.777, 6.218], [9.356, 9.064, 14.158], [8.414, 3.063, 7.897], [5.112, 5.533, 5.815], [2.039, 9.511, 10.16], [1.471, 6.856, 6.276], [6.358, 8.545, 10.03], [10.128, 10.43, 10.038], [4.819, 0.511, 5.475], [3.765, 4.544, 12.52], [8.879, 8.308, 7.155], [5.013, 3.811, 10.336], [3.632, 4.993, 7.862], [3.628, 3.132, 5.829], [2.425, 7.817, 12.409], [0.106, 2.274, 11.251], [9.436, 9.471, 12.648], [5.913, 7.548, 12.498], [1.202, 9.896, 6.221], [1.726, 8.403, 5.742], [6.406, 4.629, 10.708], [1.096, 9.805, 7.826], [4.09, 7.516, 8.905], [7.354, 10.024, 5.742], [9.007, 0.516, 12.375], [2.387, 3.279, 10.622], [0.982, 2.835, 10.002], [10.402, 6.494, 6.009], [3.402, 9.166, 22.769], [8.659, 9.161, 22.781], [4.548, 0.412, 23.203], [2.366, 9.279, 18.988], [3.49, 3.948, 19.069], [-0.378, 2.16, 21.385], [2.404, 1.004, 14.775], [4.874, 5.664, 21.384], [4.545, 3.915, 23.198], [3.682, 7.758, 19.093], [3.398, 5.662, 22.769], [7.404, 2.161, 21.198], [4.866, 0.439, 17.786], [0.74, 0.412, 21.667], [8.854, 2.024, 17.306], [-0.124, 7.245, 18.008], [7.088, 7.226, 17.429], [7.53, 5.541, 18.817], [-0.375, 9.162, 21.386], [7.4, 5.664, 21.198], [1.004, 0.421, 19.548], [6.144, 3.872, 19.51], [9.371, 5.541, 17.752], [0.734, 7.411, 21.663], [-0.378, 3.705, 17.868], [2.415, 2.231, 19.159], [5.632, 9.126, 17.866], [2.108, 0.417, 23.142], [-0.325, 0.378, 18.017], [9.802, 7.407, 23.196], [2.794, 5.907, 19.126], [4.544, 7.413, 23.2], [6.282, 7.289, 19.633], [6.19, 0.452, 19.518], [7.363, 0.413, 23.16], [4.975, 3.916, 17.473], [3.399, 2.162, 22.771], [9.617, 7.807, 16.197], [2.147, 5.659, 21.18], [8.939, 7.817, 19.189], [0.736, 3.91, 21.664], [2.153, 9.173, 21.181], [6.783, 4.641, 17.237], [4.88, 9.165, 21.39], [7.42, 2.16, 19.051], [0.68, 3.983, 15.972], [2.105, 3.914, 23.137], [8.656, 2.158, 22.781], [-0.38, 5.66, 21.381], [0.711, 9.159, 17.61], [7.359, 7.413, 23.154], [5.99, 3.913, 21.68], [9.801, 3.909, 23.199], [3.546, 2.081, 17.348], [2.152, 2.16, 21.18], [0.922, 3.823, 19.423], [2.105, 7.414, 23.132], [0.993, 1.992, 17.616], [7.41, 9.135, 19.046], [8.688, 3.737, 19.272], [8.654, 5.659, 22.78], [8.033, 9.85, 16.962], [7.358, 3.912, 23.154], [7.408, 9.17, 21.199], [2.134, 2.468, 15.951], [9.806, 0.41, 23.201], [1.214, 7.418, 19.561], [5.994, 0.414, 21.684], [3.192, 9.786, 17.082], [4.879, 2.163, 21.39], [5.989, 7.414, 21.681], [4.488, 5.893, 17.819], [8.691, 0.361, 19.308], [5.424, 3.249, 14.732], [0.044, 9.169, 15.443], [10.142, 0.354, 15.872], [5.276, 7.437, 18.154], [1.626, 6.062, 17.459], [4.887, 0.37, 15.422], [5.246, 4.481, 13.482], [2.041, 6.298, 14.555], [6.689, 8.22, 14.895], [8.406, 0.834, 15.95], [5.713, 1.525, 14.368], [7.848, 8.183, 16.167], [3.285, 4.173, 15.991], [3.532, 0.463, 19.349], [1.754, 8.903, 14.848], [7.391, 1.259, 14.643], [3.235, 10.056, 15.33], [6.098, 2.044, 17.484], [1.92, 5.274, 15.917], [5.292, 5.935, 14.442]]}, "run_times": ["melt and quench of 2 cells with the learned potential PET-MAD, 64 runs (165 atoms): 2,256 to 6,742 s each on 4 vCPUs (AMD EPYC, Intel Xeon).", "r²SCAN relaxation, 128 runs (165 atoms): 96 to 715 s each on 16 vCPUs (AMD EPYC, Intel Xeon).", "HSE06 single point, 4 runs (165 atoms): 383 to 537 s each on 16 vCPUs (AMD EPYC)."]}